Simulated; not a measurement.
{"formula": "PtO2", "space_group": "Cmce", "property": "electric field gradients and quadrupole couplings", "method": {"name": "r²SCAN+rVV10", "program": "dft", "known_error": "In our tests on 74 crystals, 83 quadrupole couplings of various elements lay typically 10% from the measured ones, and within 25% four times in five, though small ones can be far off."}, "notes": ["The gradients are for atoms at rest. Vzz is the tensor's principal value of largest size. A coupling is the size of eQVzz/h, for the isotope's tabulated quadrupole moment Q (Stone, IAEA, INDC(NDS)-0833, 2021).", "Spin–orbit coupling is left out, which can move the gradients at and beside Pt. In our tests it moved some heavy elements' by next to nothing, and Bi's in Bi₂Se₃ by over half.", "The remaining notes are on the crystal's structure and ground state.", "In our tests on compounds of Rh, Ir, Pd, Pt or Au with oxygen or a halogen, the gap in r²SCAN+rVV10 was typically 30 to 50% narrower than HSE06's, which may itself be too wide."], "caution": "The crystal's structure or ground state is in some doubt; see the notes after the results.", "structure": {"cell": {"a": 3.129, "b": 5.376, "c": 8.458}, "sites": [["Pt", "4a", 0, 0, 0], ["O", "8f", 0, 0.1656, 0.3895]], "relaxed_in": "r²SCAN+rVV10", "starting_structure": "a calculated one from the Alexandria database"}, "values": {"sites": {"Pt": {"Vzz_1e21_V_per_m2": null}, "O": {"Vzz_1e21_V_per_m2": -8.19, "asymmetry": 0.02, "Vzz_axis": "along c", "isotope": "17O", "quadrupole_coupling_size_MHz": 5.07, "highest_NQR_line_MHz": 1.52}}}, "ground_state": {"method": "r²SCAN+rVV10", "program": "dft", "energy_above_hull_meV_per_atom": 83, "magnetic_order": "none"}, "notes_on_the_results": {"notes": ["In 10²¹ V/m², Vzz comes out as −1.43 (asymmetry 0.00) at Pt. That isn't given as a value, since it's what is left of large parts that cancel, on which our codes have disagreed.", "Among the atoms of O, Vzz lies along 2 different directions.", "By Löwdin's projections, O's p orbital along the axis of Vzz holds 1.73 electrons, and the two across it 1.54 each on average. These counts move charge from anions to cations, so they compare only between sites with like neighbours, and to about 0.03 electron. In our tests an imbalance of under 0.2 electron followed the gradient poorly.", "The remaining notes are on the crystal's structure and ground state.", "The crystal's relaxation moved far from the starting structure.", "The crystal's relaxation began in space group C2/c with 6 atoms in the primitive cell, and ended within 0.03 Å of the higher symmetry of space group Cmce.", "The crystal lies 83 meV per atom above another structure of this formula, a measured one (COD 1530633) in space group Pnnm."]}, "run_times": {"this_property": ["r²SCAN+rVV10 single point with electric field gradients (6 atoms, 576 k-points): 15 s on 4 vCPUs (Intel Xeon).", "r²SCAN+rVV10 single point (6 atoms, 576 k-points): 15 s on 4 vCPUs (Intel Xeon).", "Together these used 2.0 vCPU-minutes."]}}